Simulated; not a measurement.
{"formula": "La4IrSn3", "space_group": "Pmm2", "property": "optical response and colour of a metal", "method": {"name": "r²SCAN", "program": "dft", "known_error": "In our tests on 21 metals, its reflectance near 633 nm missed the measured one by 4 percentage points in the median, but by 19 to 28 in copper, TiN and AuAl₂, and in an earlier test by 38 in VN."}, "notes": ["The spectrum is that of independent particles, without local fields or spin–orbit coupling. The free electrons' damping isn't calculated, but taken as 0.1 eV. The transitions between bands are smeared by 0.1 eV, and their lifetimes, which would smooth peaks and dips, are left out.", "A reflectance is a flat surface's at normal incidence, and the colour is that of its mirror reflection in daylight. They and ε are means over polarisations. The film is free-standing and has that mean ε, and the sunlight is AM1.5G. The sphere is far smaller than the wavelength, and a value for a range is a mean over photon energy. The dip is the lowest clear local minimum from 390 to 750 nm, and its place is only rough.", "r²SCAN misplaces the f levels of La, so the transitions from or to them are unreliable.", "The lowest plasmon is taken as the first energy at which ε₁ rises through zero with an ε₂ under 2, or under 5 if that zero is sharp. The strongest peak of energy loss can lie far higher. Over 8 eV ε₁ often grazes zero, so the plasmon can be many eV wide, and another zero could have counted. Its energy hasn't been tested against measurement."], "structure": {"cell": {"a": 4.556, "b": 4.68, "c": 11.355}, "sites": [["La", "1a", 0, 0, 0], ["La", "1b", 0, 0.5, 0.4359], ["La", "1c", 0.5, 0, 0.6822], ["La", "1d", 0.5, 0.5, 0.1883], ["Ir", "1a", 0, 0, 0.2443], ["Sn", "1b", 0, 0.5, 0.7335], ["Sn", "1c", 0.5, 0, 0.3894], ["Sn", "1d", 0.5, 0.5, 0.9078]], "relaxed_in": "r²SCAN", "starting_structure": "a calculated one from the Alexandria database"}, "values": {"unscreened_plasma_energy_of_free_electrons_eV": 2.31, "least_unscreened_plasma_energy_over_polarisations_eV": 1.97, "polarisation_of_plasmon_and_onset": "along a", "lowest_plasmon_eV": 12.29, "interband_onset_eV": null, "reflectance_percent": {"450 nm": 45, "550 nm": 44, "633 nm": 46, "650 nm": 46}, "permittivity_at_633_nm": {"ε1": 4.0, "ε2": 16}, "dip_in_reflectance": {"wavelength_nm": 520, "reflectance_percent": 43}, "interband_ε2": {"0.5 eV": 44, "0.75 eV": 35, "1 eV": 27, "1.25 eV": 20, "1.5 eV": 17, "2 eV": 16, "3 eV": 14, "5 eV": 8.8}, "colour_CIELAB": {"L*": 72, "a*": 2, "b*": -1, "C*": 2}, "sunlight_absorbed_by_an_opaque_piece_percent": 50, "daylight_through_a_10_nm_film_percent": 30, "width_of_hyperbolic_range_eV": 0.0, "absorption_of_a_small_sphere_in_water_um2_per_um3": {"400 to 700 nm": 15, "700 to 1350 nm": 6.9}, "mean_interband_ε2_from_800_to_2500_nm": 27}, "ground_state": {"method": "r²SCAN", "program": "dft", "energy_above_hull_meV_per_atom": 92, "magnetic_order": "none"}, "notes_on_the_results": {"notes": ["The free electrons' plasma energy is 2.31 eV (2.8 along a, 2.1 along b and 2.0 along c). The plasmon is given for light polarised along a, where the crystal conducts best. That polarisation's ε₁ first rises through zero at 1.48 eV, but with an ε₂ of 15 that is too damped to count as a plasmon. The lowest zero that is sharp, or has little loss, is the plasmon at 12.29 eV.", "For light polarised along a, the ε₂ of the transitions between bands is already over 1 at 0.3 eV, the lowest energy that is looked at, so no onset is given. A clear window, in which it stays under 1 just above the plasmon, is looked for only where the plasmon lies under 5 eV.", "At 633 nm, by axis, ε is 3.4 + 15i along a, 2.6 + 11i along b and 6.2 + 22i along c. Depending on the polarisation, it reflects 46% along a, 40% along b and 51% along c, a contrast of 11 points.", "The absorption of a small sphere of it in water has no strong, clear peak between 0.5 and 5 eV, but rises to 60 μm² per μm³ by 5 eV. The sphere's plasmon needs ε₁ near −3.5 and a small ε₂.", "From 0.3 eV, the lowest energy that is looked at, to 1.55 eV, ε₁ is negative for one polarisation and positive for another, and that is the widest of several such stretches. But to count as hyperbolic it has to be larger in size than ε₂ in both, and no such range is 0.05 eV wide. Within that stretch it comes nearest at 0.60 eV, where ε is −28 + 33i along a, 5.3 + 38i along b and 16 + 44i along c."]}, "run_times": {"this_property": ["r²SCAN single point with independent-particle optics (8 atoms, 252 k-points, 126-point k-mesh for the optics, 172 bands, k·p interpolation between the k-points): 2.6 min on 4 vCPUs (Intel Xeon)."]}}